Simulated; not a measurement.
{"formula": "Cu5AsSe6", "space_group": "C2/m", "property": "band gap", "method": {"name": "HSE06, without phonons or spin–orbit coupling", "program": "dft", "known_error": "In our tests HSE06 closed several narrow gaps, of up to 0.3 eV, and an optical one of 0.75 eV. A zero can also be false where the real crystal has a lower symmetry."}, "notes": ["The calculation keeps the crystal's symmetry, so it could miss a gap that needs orbitals or charges to order, or atoms to pair."], "values": {"band_gap_eV": 0.0}, "structure": {"cell": {"a": 6.596, "b": 10.85, "c": 6.492, "beta": 112.21}, "sites": [["Cu", "2a", 0, 0, 0], ["Cu", "4g", 0, 0.3356, 0], ["Cu", "4h", 0, 0.1642, 0.5], ["As", "2d", 0, 0.5, 0.5], ["Se", "4i", 0.2803, 0, 0.7671], ["Se", "8j", 0.2012, 0.1667, 0.2541]], "relaxed_in": "r²SCAN", "starting_structure": "a calculated one from the Alexandria database"}, "ground_state": {"method": "r²SCAN", "program": "dft", "energy_above_hull_meV_per_atom": 107, "band_gap_eV": 0.0, "magnetic_order": "none"}, "run_times": {"this_property": ["HSE06 single point with band energies (12 atoms, 84 k-points, bands at 13 k-points): 70 s on 16 vCPUs (Intel Xeon).", "HSE06 single point (12 atoms, 84 k-points): 98 s on 16 vCPUs (Intel Xeon).", "Together these used 45 vCPU-minutes."]}}